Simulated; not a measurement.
{"formula": "PbYCuTe3", "space_group": "Cmcm", "property": "band gap", "method": {"name": "HSE06, without phonons or spin–orbit coupling, but for the values that name the coupling", "program": "dft", "known_error": "In our tests on 56 compounds of Tl, Pb or Bi, HSE06 without spin–orbit coupling missed the measured gap by 0.5 eV on average, and was usually too wide."}, "notes": ["The change that spin–orbit coupling makes to the gap is from HSE06 made self-consistent with it.", "In our tests on 16 gaps under 4 eV, HSE06 with the coupling was 0.2 eV narrower than measured on average, and it can be 1 eV narrower in an ionic crystal.", "Coordinates of k are in the reciprocal axes of the conventional cell."], "values": {"band_gap_eV": 1.1, "gap_type": "indirect", "valence_top_at": "Γ", "conduction_bottom_at": "zone-boundary point k = (0.5, 0.5, 0)", "least_direct_gap_eV": 1.56, "least_direct_gap_at": "zone-boundary point k = (0, 1, 0)", "band_gap_with_spin_orbit_eV": 0.69, "least_direct_gap_with_spin_orbit_eV": 1.24}, "structure": {"cell": {"a": 4.27, "b": 14.411, "c": 11.209}, "sites": [["Pb", "4c", 0, 0.2386, 0.25], ["Y", "4a", 0, 0, 0], ["Cu", "4c", 0, 0.5299, 0.25], ["Te", "4c", 0, 0.9178, 0.25], ["Te", "8f", 0, 0.3565, 0.5663]], "relaxed_in": "r²SCAN+rVV10", "starting_structure": "a calculated one from the Open Quantum Materials Database"}, "ground_state": {"method": "r²SCAN+rVV10", "program": "dft", "energy_above_hull_meV_per_atom": 22, "band_gap_eV": 0.71, "band_gap_with_spin_orbit_eV": 0.36, "magnetic_order": "none"}, "run_times": {"this_property": ["HSE06 single point with band energies, 2 runs (12 atoms): 11 s (12 k-points, bands at 1 k-point) and 69 s (81 k-points, bands at 5 k-points) on 16 vCPUs.", "HSE06 single point (12 atoms, 81 k-points): 49 s on 16 vCPUs (Intel Xeon).", "HSE06+SOC single point with band energies (12 atoms, 12 k-points, bands at 1 k-point): 26 s on 32 vCPUs (AMD EPYC).", "Together these used 48 vCPU-minutes."]}}